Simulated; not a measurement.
{"formula": "CuHg2GaTe4", "space_group": "I-42m", "property": "surface energy and work function", "of": {"face": "(0 0 1)", "termination": "half a plane of Hg, with 2 Te at 1.75 Å beneath it as cut"}, "method": {"name": "r²SCAN+rVV10 on a slab", "program": "dft", "known_error": "In our r²SCAN tests, work functions were 0.2 eV too low on average and up to 0.7 (37 faces of 16 crystals), and five elements' mean surface energies within 21% of measurement; compounds' are untested."}, "notes": ["The surface stress is rough: in our test on one face of a metal, it went from 0.8 to 1.9 N/m with the mesh and the thickness.", "The cut leaves half of one plane on each side, and a face that ends in a whole plane can have very different values.", "The cut breaks 10.4 Hg–Te (2.81 Å) bonds per nm², for the two new faces together.", "The slab is bare and stoichiometric. A learned potential (PET-OMat) chose its cut and starting positions, from which r²SCAN+rVV10 relaxed it. A reconstruction may have been missed, and no other thickness was tried.", "The values leave out spin–orbit coupling.", "The remaining notes are on the crystal's structure and ground state.", "r²SCAN+rVV10 puts Cu's and Ag's filled d levels too high, so such a compound's gap is typically 0.6 to 1.1 eV too narrow, and can close."], "caution": "Some of these results are doubtful; see the notes after them.", "structure": {"cell": {"a": 6.214, "c": 12.686}, "sites": [["Cu", "2a", 0, 0, 0], ["Hg", "4d", 0, 0.5, 0.25], ["Ga", "2b", 0, 0, 0.5], ["Te", "8i", 0.245, 0.245, 0.1117]], "relaxed_in": "r²SCAN+rVV10", "starting_structure": "a calculated one, made by putting other elements into a structure from the Materials Project or the Crystallography Open Database and relaxing it with the learned potential PET-OMat", "slab": {"atoms": 16, "thickness_A": 12.7, "surface_cell": {"a": 6.21, "b": 6.21, "gamma": 90.0}}}, "values": {"surface_energy_J_per_m2": 0.32, "work_function_eV": null, "tensile_surface_stress_averaged_over_directions_N_per_m": 0.3, "outer_atoms_move_out_from_slab_middle_A": {"Hg": -1.36}}, "ground_state": {"method": "r²SCAN+rVV10", "program": "dft", "energy_above_hull_meV_per_atom": 13, "magnetic_order": "none"}, "notes_on_the_results": {"notes": ["The crystal has next to no gap, but the slab has one of 1.03 eV, and its Fermi level is taken at the middle of that. So its levels are unreliable, and aren't given as values.", "Relaxing moves Hg atoms by up to 1.4 Å, so the values are of a face that has rearranged, and may no longer end as it was cut.", "The atoms of so soft a crystal can stay where the learned potential left them, with forces under the limit, so the outer atoms' moves are unsure.", "The remaining notes are on the crystal's structure and ground state.", "Another structure of this formula, one from Alexandria in space group I-4, lies 13 meV per atom below the crystal."]}, "run_times": {"this_property": ["The learned potential PET-OMat, first guess at the structure, which DFT may not use (8 atoms): 11 s on 4 vCPUs (AMD EPYC).", "The learned potential PET-OMat, screening and relaxations of candidate slabs, 3 runs (at most 112 atoms): from 35 s (1 face) to 4.3 min (13 faces) on 16 vCPUs, summing to 5.7 min.", "r²SCAN+rVV10 relaxation in a fixed cell, 4 runs (cell with vacuum): from 38 s (16 atoms, 36 k-points, 6 steps) to 3.8 min (48 atoms, 18 k-points, 7 steps) on 16 vCPUs (AMD EPYC), summing to 7.3 min.", "r²SCAN+rVV10 single point, 7 runs: from 24 s (16 atoms, 81 k-points, cell with vacuum) to 2.5 min (48 atoms, 36 k-points, cell with vacuum) on 16 vCPUs (AMD EPYC), summing to 8.4 min.", "r²SCAN+rVV10 single point with band energies, 4 runs (cell with vacuum): from 31 s (16 atoms, 81 k-points, bands at 16 k-points) to 3.5 min (48 atoms, 36 k-points, bands at 14 k-points) on 16 vCPUs (AMD EPYC), summing to 7.7 min.", "Together these used 7.8 vCPU-hours.", "These runs were for 4 cuts of its faces together."]}}